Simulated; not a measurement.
{"what": "The least recoil energy that knocks GaBr off a surface, as in sputtering and in the ion step of plasma atomic layer etching", "surface": "a rearranged form of amorphous InGaZnO₄ with OH, then modified (OH replaced by Br: 2 in the cell, or 1.7 per nm²)", "kick": "It's given to the group GaBr, led by its Ga, along the outward normal. All its atoms get the same velocity, whereas a real collision usually hits one. Of a recoil of the Ga alone, only 47% would be the motion of the group as a whole, so its threshold could be quite different.", "series": "Other records change the material, its ending, the modifier, its coverage, the kicked atoms or the angle.", "method": "Born–Oppenheimer molecular dynamics in plane-wave PAW DFT, with r²SCAN in VASP, a cutoff of 400 eV and no dipole correction. It has Γ alone, Gaussian smearing of 0.08 eV, whose free energy it follows, and the PAW files Br, Ga_d, H, In_d, O and Zn.", "search": "The kicked atoms are given one common velocity, and the rest start still, at 0 K. Velocity Verlet moves them on VASP's forces, with no thermostat and a time step that keeps each move under about 0.1 Å. As bonds stretch, the electrons are solved again from spin-polarised starts, and a lower state is taken. A trial near the threshold then goes back to about where that state became the lower. The energy that it still gains is added to the outward motion of the kicked atoms and their ligands. A trial ends once the leading atom has turned back, or has come clear, with whatever it carries, by 2.5 Å more than the covalent radii's sum and at least 4 Å, or by 0.8 Å less once it's over the whole slab and pulled by under 0.2 eV/Å. One that does neither in 1.6 ps or 700 steps, or that nears the slab's next image, counts as not leaving. One that is clear counts as leaving if it has energy to spare. That is its kinetic energy along the normal, less the binding that remains and the numerical drift of the total energy, of which a hot molecule, or one with atoms that weren't kicked, is charged only its rise's share. The binding comes from the slab and the fragment calculated apart, each neutral and as it stands. Kicks are tried until one that takes it off and one that doesn't lie within 6%. That assumes that a stronger kick never does less, which can fail where the atom runs into others or can take them with it.", "limits": "This is one site and one direction, and counts only the first flight. What leaves is taken to be neutral, and the electrons stay in their lowest state that was found. Their total spin is free to change, which a real flight may be too quick for, and would then cost more. There are no vibrations, which would spread the threshold, and no spin–orbit coupling, which would lower it for a heavy open-shell atom. It isn't the ion energy at which sputtering begins, since an ion passes on only part of its energy, and that has to be turned outwards.", "check_against_measurements": "Three thresholds in r²SCAN were checked against electron-beam damage. A threshold's largest part is the energy to free an atom, which was checked by 24 elements' cohesive energies, without zero-point or spin–orbit terms. In r²SCAN those are a mean of 0.36 eV (6%) off, and the differences between elements 0.51 eV (25%), of which 94% have the right sign. The three thresholds meet the marks that were set beforehand, and those differences miss theirs, of 20%. Neither check has a surface of this sort, so it's unchecked.", "slab": "Ga₁₂In₁₂Zn₁₂Br₂H₁₂O₅₃, over 116 Å². The slab was cut from a glass that the learned potential PET-MAD-S 1.6 quenched from the melt, and that r²SCAN+rVV10 relaxed to zero stress. Its lower part is held, and carries three split water molecules. That potential placed the water, and annealed the slab, and r²SCAN+rVV10 then chose among several forms. This is one patch of 1.2 nm² of one glass, whose sites differ from each other and from other patches'. All that, and any count in its name, describes the surface as it was first made. A further search with nothing added, on learned potentials and then in DFT, found a rearranged form, which is the start here. Its energy against the first, in eV a cell, is -0.44 in r²SCAN+rVV10, -0.20 in RPBE and -0.43 in rev-vdW-DF2. Back bonds broken: 3 Ga–O, 2 In–O and 1 Zn–O. New ones: 2 In–O, 1 Ga–O and 1 Zn–O. A real surface needn't have this form. The modified layer is the lowest, in r²SCAN+rVV10 in our DFT code, of those that learned potentials proposed after 4,905 trial structures. A plasma leaves a layer that is less ordered, and often thicker. Its lattice is r²SCAN+rVV10's, from our DFT code. Its free atoms were relaxed in r²SCAN in VASP, to a largest force of 0.04 eV/Å.", "threshold_in_r²SCAN": {"no_threshold": "The search was stopped unfinished, for want of computing time. A kick of 24.29 eV took the Ga off, as GaBrO. One of 20.04 eV didn't."}, "the_kicked_atoms": {"about": "In r²SCAN, before the kick. Bonds are judged by distance, up to 1.25 times the covalent radii's sum, but none is counted between a compound's cations, and only one for an H on a non-metal. Bader's charges scatter by about 0.1 e between like atoms.", "kicked_mass_Da": 149.6, "depth_of_the_Ga_under_the_highest_atom_Å": 2.59, "bonds_to_the_rest_Å": {"Ga–O": [1.83, 1.87, 1.88]}, "bonds_within_the_group_Å": {"Ga–Br": [2.3]}, "Bader_charges_e": {"the_kicked_Ga": 1.76, "the_whole_group": 1.23, "mean_of_the_atoms_that_hold_it": {"O": -1.27}}, "the_slab's_gap_on_these_k_points_eV": 2.02}, "frozen_removal_energy": {"about": "The energy to take the kicked atoms far away with every atom frozen, theirs and the slab's, as single points on the r²SCAN structure. The slab and the free atoms are each neutral, and each the lowest that a few starting spins led to. The other methods start from r²SCAN's electronic states, and only rVV10 has long-range dispersion. Nothing relaxes, so it's more than a desorption energy.", "eV": {"r²SCAN": 8.47, "r²SCAN+rVV10": 8.84, "PBEsol": 8.22, "RPBE": 6.68, "HSE06": 8.55}, "the_methods": "agree that it costs energy", "spread_eV": 2.16, "spread_%_of_r²SCAN's": 25.5, "moments_in_r²SCAN_μB": {"free GaBr": 0, "the slab that is left": 2.0}}, "trials_in_r²SCAN": [{"kick_eV": 12.16, "outcome": "the Ga turned back", "after_fs": 481, "steps_calculated": 321, "highest_rise_of_the_group's_centre_Å": 5.16, "drift_of_the_total_energy_%_of_the_kick": 7.3}, {"kick_eV": 15.2, "outcome": "the Ga turned back", "after_fs": 443, "steps_calculated": 297, "highest_rise_of_the_group's_centre_Å": 5.67, "drift_of_the_total_energy_%_of_the_kick": 6.1}, {"kick_eV": 19.0, "outcome": "the Ga turned back", "after_fs": 416, "steps_calculated": 286, "highest_rise_of_the_group's_centre_Å": 6.08, "drift_of_the_total_energy_%_of_the_kick": 4.4}, {"kick_eV": 20.04, "outcome": "the Ga turned back", "after_fs": 405, "steps_calculated": 288, "highest_rise_of_the_group's_centre_Å": 7.5, "gained_by_changes_of_spin_state_eV": 0.02, "drift_of_the_total_energy_%_of_the_kick": 0.0}, {"kick_eV": 24.29, "outcome": "GaBrO leaves", "after_fs": 174, "steps_calculated": 118, "highest_rise_of_the_group's_centre_Å": 6.93, "kinetic_energy_along_the_normal_eV": 8.52, "binding_that_remains_eV": 0.18, "spare_eV": 8.33, "gained_by_changes_of_spin_state_eV": 0.04, "drift_of_the_total_energy_%_of_the_kick": 0.1}, {"kick_eV": 29.45, "outcome": "GaBrO leaves", "after_fs": 131, "steps_calculated": 88, "highest_rise_of_the_group's_centre_Å": 6.42, "kinetic_energy_along_the_normal_eV": 15.83, "binding_that_remains_eV": 0.18, "spare_eV": 15.66, "gained_by_changes_of_spin_state_eV": 0.03, "drift_of_the_total_energy_%_of_the_kick": 0.0}], "the_slowest_flight_that_left": {"about": "In r²SCAN, after the kick of 24.29 eV. The rise, the kinetic energy and the pull are along the normal, for the centre of mass of the kicked atoms with any ligands that hung on them, less any that have broken away. Their moment is that within the PAW spheres, which hold only part of it.", "columns": ["fs", "rise_Å", "kinetic_energy_eV", "the_cell's_potential_energy_eV", "pull_back_eV_per_Å", "moment_μB"], "rows": [[10.3, 0.57, 22.84, 1.38, 4.14, 0.0], [19.3, 1.05, 20.57, 3.22, 5.12, 0.0], [29.8, 1.57, 17.9, 5.05, 4.89, 0.0], [40.3, 2.06, 15.63, 6.22, 4.19, 0.0], [50.8, 2.51, 13.96, 7.31, 2.91, 0.0], [62.8, 3.01, 12.86, 8.56, 1.56, 0.21], [76.3, 3.55, 11.89, 9.22, 2.03, 0.32], [88.3, 4.01, 10.94, 10.02, 2.06, 0.28], [101.8, 4.51, 10.02, 10.91, 1.64, 0.25], [116.8, 5.04, 9.5, 10.73, -0.19, 0.21], [130.3, 5.51, 9.66, 10.52, 0.6, 0.19], [145.3, 6.03, 8.6, 10.99, 2.89, 0.18], [160.3, 6.51, 7.37, 10.46, 1.02, 0.09]], "hardest_pull_eV_per_Å": 5.23, "at_a_rise_of_Å": 1.2, "as_GaBrO_comes_clear": {"angle_from_the_normal_deg": 19, "kinetic_energy_of_its_sideways_motion_eV": 1.03, "kinetic_energy_of_its_rotation_and_vibration_eV": 1.56, "kinetic_energy_of_the_slab_eV": 2.93, "largest_move_of_an_atom_of_the_slab_Å": 1.4}}, "tests_of_the_method": {"The frozen removal energy in r²SCAN on a shifted 2×2 mesh": {"eV": 8.49, "difference_eV": 0.02, "difference_%": 0.3}}, "structure": {"about": "In Å, with atoms counted from 0.", "cell": [[10.829, 0.0, 0.0], [0.318, 10.751, 0.0], [0.0, 0.0, 26.0]], "symbols": ["O", "O", "Zn", "Zn", "O", "In", "In", "O", "O", "O", "Zn", "O", "O", "In", "Ga", "Ga", "O", "O", "O", "O", "O", "Zn", "O", "In", "In", "O", "O", "O", "O", "In", "O", "In", "Zn", "O", "Ga", "Zn", "In", "O", "Zn", "O", "O", "H", "H", "O", "H", "H", "O", "H", "H", "In", "O", "O", "O", "O", "Ga", "O", "O", "Zn", "O", "O", "Ga", "O", "O", "O", "Ga", "Ga", "In", "Zn", "Zn", "In", "In", "Ga", "O", "O", "O", "Ga", "O", "O", "Zn", "Zn", "O", "O", "O", "O", "Ga", "Ga", "Ga", "O", "O", "O", "O", "H", "O", "H", "O", "O", "H", "O", "H", "Br", "H", "Br", "H"], "positions": [[8.868, 9.608, 3.05], [4.489, 2.702, 5.114], [3.717, 7.121, 3.902], [6.086, 3.032, 4.03], [6.423, 4.947, 3.963], [3.377, 4.463, 5.578], [2.622, 1.39, 5.402], [1.716, 3.176, 5.243], [3.888, 10.652, 4.162], [0.259, 7.92, 5.051], [0.766, 6.134, 4.088], [2.601, 5.678, 4.016], [10.501, 5.272, 5.447], [7.698, 0.346, 4.124], [4.83, 9.322, 5.173], [9.493, 8.29, 4.071], [5.386, 7.717, 4.442], [3.435, 8.628, 6.243], [8.09, 4.944, 6.619], [6.345, 10.305, 5.376], [8.415, 7.617, 5.45], [1.709, 9.127, 5.236], [9.246, 10.39, 5.787], [6.727, 6.307, 5.645], [10.23, 7.105, 6.838], [7.258, 2.042, 5.269], [2.184, 5.177, 7.183], [3.678, 0.929, 7.12], [9.913, 2.411, 6.734], [0.573, 3.853, 6.89], [4.987, 5.459, 6.582], [7.68, 9.351, 6.783], [4.381, 7.154, 7.381], [0.994, 0.127, 5.881], [10.218, 0.599, 6.681], [8.079, 2.971, 6.749], [5.629, 1.426, 6.6], [6.286, 7.765, 7.385], [2.419, 8.978, 7.968], [6.467, 2.804, 7.964], [10.09, 6.826, 2.95], [9.985, 6.903, 2.0], [9.552, 5.044, 5.396], [6.706, 1.677, 2.732], [6.159, 1.301, 2.038], [6.772, 5.285, 3.134], [2.513, 8.651, 3.381], [1.832, 8.44, 2.737], [3.297, 10.146, 3.561], [2.395, 5.436, 9.253], [0.549, 8.542, 7.81], [3.36, 7.418, 8.953], [10.399, 5.437, 8.213], [7.14, 5.719, 9.234], [10.233, 9.286, 9.101], [8.746, 8.271, 8.453], [6.613, 0.111, 8.014], [5.769, 4.61, 8.227], [2.857, 10.234, 9.333], [1.45, 2.215, 8.156], [2.889, 1.215, 8.771], [9.879, 0.313, 8.542], [3.481, 1.907, 10.393], [8.824, 3.014, 9.346], [8.77, 4.889, 8.862], [7.069, 7.55, 9.075], [7.355, 1.426, 9.406], [4.117, 8.668, 10.269], [9.459, 0.622, 12.019], [1.959, 2.543, 11.962], [10.718, 2.179, 9.487], [4.685, 3.285, 10.746], [8.306, 8.046, 11.809], [0.471, 1.117, 11.201], [10.229, 6.474, 12.825], [7.835, 3.733, 11.653], [8.046, 0.0, 10.805], [1.088, 3.885, 10.43], [10.258, 8.356, 12.387], [1.72, 10.15, 11.003], [6.447, 2.764, 10.891], [6.08, 8.616, 10.216], [9.168, 5.053, 10.879], [11.057, 8.91, 10.68], [8.438, 6.29, 12.28], [7.193, 9.456, 11.475], [0.161, 5.212, 11.557], [7.217, 5.059, 12.742], [9.926, -0.711, 13.33], [3.741, 3.795, 12.291], [1.368, 6.44, 10.785], [1.06, 7.371, 10.649], [8.988, 2.486, 12.42], [9.774, 2.953, 12.786], [13.917, 9.06, 11.847], [0.492, 3.902, 12.946], [0.577, 4.266, 13.837], [4.295, 4.567, 9.508], [-0.127, -0.451, 13.847], [2.212, 1.082, 14.061], [14.432, 9.491, 12.547], [5.979, 10.359, 13.212], [4.201, 3.831, 13.14]], "held_atoms": [0, 1, 2, 3, 4, 5, 6, 7, 8, 9, 10, 11, 12, 13, 14, 15, 16, 17, 18, 19, 20, 21, 22, 23, 24, 25, 26, 27, 28, 29, 30, 31, 32, 33, 34, 35, 36, 37, 38, 39, 40, 41, 42, 43, 44, 45, 46, 47, 48], "kicked_atoms": [85, 101], "direction_of_the_kick": [0, 0, 1], "moves_of_over_0.2_Å_by_the_end_of_the_trial_at_24.29_eV": {"In 66": [-0.21, 0.02, 0.06], "Zn 67": [0.07, -0.21, 0.23], "Zn 68": [0.0, 0.37, 0.34], "O 72": [-0.43, 0.32, 4.85], "O 74": [-0.8, 0.79, 0.49], "Ga 75": [-0.02, 0.32, -0.03], "O 76": [0.35, 0.27, -0.01], "Zn 78": [0.02, 0.58, 0.27], "O 80": [-0.03, 0.23, 0.12], "O 81": [-0.05, -0.24, 0.15], "O 82": [-0.09, 0.21, 0.0], "O 83": [-0.13, 0.11, 0.18], "Ga 84": [-0.5, 0.2, 1.29], "Ga 85": [0.54, -0.71, 6.74], "Ga 86": [-0.13, -0.02, -0.26], "O 87": [-0.17, 0.08, 0.25], "O 88": [0.1, 0.45, 0.43], "O 90": [-0.24, 0.16, 0.06], "H 91": [-0.27, 0.16, 0.12], "O 92": [-0.07, 0.38, 0.22], "H 93": [-0.12, 0.42, 0.24], "O 95": [-0.13, 0.43, 0.02], "H 96": [0.05, 0.64, -0.14], "H 98": [0.24, 0.46, 0.12], "H 100": [-0.27, -0.31, 0.14], "Br 101": [1.4, -0.92, 7.1]}}, "run_times": ["r²SCAN relaxation in VASP (103 atoms): 893 s on 32 vCPUs (AMD EPYC).", "single point in VASP (r²SCAN), 6 runs (100 to 103 atoms): 116 to 720 s each on 32 vCPUs (AMD EPYC, Intel Xeon).", "single points of a free atom or molecule in VASP, in several spin states (r²SCAN), 3 runs (2 to 3 atoms): 70 to 140 s each on 16 vCPUs (AMD EPYC, Intel Xeon).", "a leg of a r²SCAN trajectory in VASP, 30 runs (103 atoms): 1,844 to 8,021 s each on 32 vCPUs (AMD EPYC, Intel Xeon).", "single points in VASP (r²SCAN, r²SCAN+rVV10, PBEsol, RPBE), 2 runs (101 to 103 atoms): 171 to 744 s each on 32 vCPUs (AMD EPYC, Intel Xeon).", "single points of a free atom or molecule in VASP, in several spin states (r²SCAN, r²SCAN+rVV10, PBEsol, RPBE) (2 atoms): 61 s on 16 vCPUs (AMD EPYC).", "r²SCAN single point in VASP, with Bader's charges by critic2 (103 atoms): 173 s on 32 vCPUs (AMD EPYC).", "single points in VASP (r²SCAN, HSE06), 2 runs (101 to 103 atoms): 820 to 2,080 s each on 32 vCPUs (AMD EPYC, Intel Xeon).", "single points of a free atom or molecule in VASP, in several spin states (r²SCAN, HSE06) (2 atoms): 75 s on 16 vCPUs (Intel Xeon)."]}